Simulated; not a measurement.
{"formula": "Cs2AsBr5", "space_group": "I4mm", "property": "Bader charges", "method": {"name": "r²SCAN+rVV10, with Bader's analysis of the density", "program": "our DFT code", "known_error": "In our tests on over 100 crystals, our DFT code's and VASP's mean charges of an element differed by 0.01 e in the median, and by about 0.3 e at most, in perchlorates, where our DFT code's match a calculation with all the electrons."}, "notes": ["Sites are numbered by element in the order of the structure's list, and are given only where an element's atoms differ by 0.05 e or more.", "A Bader charge is not an oxidation state: in a salt it's usually smaller, and in an alloy it also counts how the atoms share the space.", "Our own script averages the atoms' charges, and gives any maximum of the density on a bond between two like atoms of a non-metal or metalloid to those atoms.", "The remaining notes are on the crystal's structure and ground state.", "The gap of a halide in r²SCAN+rVV10 is typically 25 to 35% too narrow, by our tests."], "structure": {"cell": {"a": 7.91, "c": 9.747}, "sites": [["Cs", "4b", 0, 0.5, 0], ["As", "2a", 0, 0, 0.2353], ["Br", "2a", 0, 0, 0.9925], ["Br", "8c", 0.2376, 0.2376, 0.25]], "relaxed_in": "r²SCAN+rVV10", "starting_structure": "a calculated one from the Open Quantum Materials Database"}, "values": {"mean_charges_e": {"Cs": 0.85, "As": 1.03, "Br": -0.55}, "charges_of_unlike_sites_e": {"Br1": -0.37, "Br2": -0.59}, "mean_basin_volumes_Å3": {"Cs": 38.0, "As": 18.7, "Br": 38.5}}, "ground_state": {"method": "r²SCAN+rVV10", "program": "our DFT code", "energy_above_hull_meV_per_atom": 39, "magnetic_order": "none"}, "notes_on_the_results": {"notes": ["The basins leave out 6% of the cell, where the density is under 0.001 electrons per bohr³."]}, "run_times": {"this_property": ["Our DFT code, r²SCAN+rVV10 single point with Bader charges (8 atoms, 5×5×5 k-mesh): 28 s on 4 vCPUs (Intel Xeon)."]}}